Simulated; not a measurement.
{"film": "amorphous In–Ga oxide (In:Ga = 1:5)", "defect": "one added H", "series": "Added H atoms in amorphous In–Ga oxide (In:Ga = 1:5), from site to site", "method": "Plane-wave PAW DFT in our DFT code, at the one k-point (¼, ¼, ¼) and at the film's own fixed lattice. r²SCAN found the structures, with the middle of a smooth cutoff at 330 eV in the searches and then at 540 eV. HSE06, DD-PBE0 and HISS are single points at those structures, at 510 eV. DD-PBE0 has 1/ε∞ = 0.298 of exact exchange, by the film's calculated ε∞, and HISS is a double range-separated hybrid. An even number of electrons was relaxed without spin, and then tested for a lower magnetic state in r²SCAN, but in the hybrids only at saddles with a narrow gap. \"HSE06, relaxed\" is no single point, but has each structure converged again in HSE06. At each charge DFT relaxed starting structures about the site, and for a full shell that stayed there a learned potential proposed more. The lowest form at the site was taken, which needn't be the lowest in the cell. Where hops were searched, it then settled, step by step, into any lower minimum that it reaches with its electrons kept, either over less than 0.2 eV or, if that minimum is no hop away, by a way no higher than its lowest hop. Values are for the settled form unless they say otherwise. H was searched throughout one sphere, of radius 3.5 Å about an O, so its forms lie at different places. At +1 it's a hydroxyl. At −1 it was searched as H⁻ on metal, and separately as a hydroxyl beside two electrons that metals trap within 4.2 Å of the H, and a level takes the lower of those in each method unless it says otherwise. That second search mostly began by drawing two metals together as the O between them made way. It had no learned potential, hops or settling, so how fast its form arises is unknown, and charge 0 wasn't started from it. A hop moves an O or H by over 1.5 Å to another site, or changes what an H is bonded to. It keeps any trapped electrons at every minimum and saddle on its way, and in r²SCAN has a barrier back of at least 0.15 eV. Its barrier is r²SCAN's highest saddle over the start, with no zero-point energy or correction for images. Where it has several, those within 0.1 eV of that one were tested too, and some lower ones, as where its prefactor is large. Its rate adds the waiting time over any of them that lengthens the wait by a quarter or more in some method. An untested one may still be the slowest. A rate is along that one way, and counts no time in any minimum but the start. A hop's end may fall further. A single hop may be undone, so these aren't the activation energies of diffusion. Climbing-image nudged elastic bands (NEBs) ran towards the likeliest neighbouring minima. A saddle was sought at each hump, and any that converged was relaxed down both sides, until saddles, or NEBs with no hump, joined the two ends, or a few rounds had run. The lowest hops found are given, with each sort of end in turn. Rates are from harmonic transition-state theory with quantum modes and no thermal expansion, times Skodje and Truhlar's tunnelling factor for a parabolic barrier. A prefactor is one saddle's rate divided by exp(−barrier/kT), so it includes the zero-point energy, which the barrier leaves out. Every method's rate has r²SCAN's prefactor, in which any other mode within 15 cm⁻¹ of zero counts as 15. The modes are the whole cell's, at the lower cutoff. Structures and charges are r²SCAN's. In, Ga and Zn count as bonded to O within 2.65, 2.35 and 2.5 Å, and to H within 2.45, 2.2 and 2.25. A bond to O is broken or made if it passes that by 0.15 Å on both sides. Coordinates are in Å from the O, the vacant site, the H or the middle of two H.", "film's_making": "The film is modelled by 8 cubic, periodic and stoichiometric cells of 180 atoms, with no surface and no hydrogen of their own. A learned potential cooled each from a melt, at 10 K/ps from 1,900 to 700 K, at no pressure. r²SCAN relaxed the cells to zero pressure, though a cube keeps a shear stress of about 1 GPa, and aged them: it put a vacancy (neutral, and +2) or a proton at each O, or a hydride beside each metal atom, relaxed, undid that and relaxed again, and kept any form that was over 0.04 eV lower with no O–O or metal–metal bond. A wider search can still find lower ones. A sputtered or ALD film isn't made so, and its structure may differ.", "known_errors": "At 34 sites r²SCAN's search was repeated with twice the effort and another seed. Of their 50 lowest barriers, 37 stayed within 0.05 eV. The rest moved by a median of 24%, and three several-fold, mostly as the defect began in another form. At the full cutoff and with opposite finite differences, 12 hops' r²SCAN prefactors moved by 0.08 of a decade (root mean square; 20%), but the harmonic approximation itself wasn't tested. Converged again in cells eight times as large, in r²SCAN at the lower cutoff, 61 barriers moved by 0.10 eV (root mean square; 12% of their mean), and most where the defect rearranges the film widely. Nine more had saddles whose filled level lay over r²SCAN's conduction edge or within 0.3 eV of it, and at least four of those ionised. Even with their electrons kept at the defect, the nine fell by 25% on average (17% in HSE06 at those structures), and two by over 75%. At the same structures, 31 r²SCAN barriers differed in VASP by 0.05 eV (root mean square; 6%). Against the RPA at the same structures, 36 barriers of defects with H were on average 12% lower in r²SCAN, and 7 to 8% in HSE06 and DD-PBE0, while HISS's scattered by 12%. For 24 of bare vacancies, the root mean square difference was 5% in HSE06 and DD-PBE0, 10% in r²SCAN and 14% in HISS. ", "lab_check": "We found no measurement of single hops in a film, or of H⁻'s, so only H⁺'s long-range diffusion was tested. For H⁺ in crystalline In₂O₃, HSE06's diffusivity at 450 °C was 6 times the measured one, within our bar of 30 times, but its activation energy was 44% (0.21 eV) too high, which misses our bar of 25%. In amorphous InGaZnO₄, HSE06's diffusivity (a geometric mean of eight cells) was off from four measured ones by a factor of 12 (from the logarithms' root mean square), within the bar of 30, being about 12 times too low at 100 °C and 19 times too high at 400. Its activation energy was 54% (0.44 eV) over the slope through those four, which misses the bar of 25%, and the other methods' were 46 to 68% over. The search was widened after the first comparison, in which HSE06 had a factor of 14 and 61%. The four are from one study, by way of a later paper's figure, of films rich in H whose ratio we took to be 1:1:1, and don't lie on one line: deuterium's slope up to 200 °C is 0.89 eV, and H's from 300 °C is 1.29. In crystalline ZnO, where we set no bar as measured slopes disagree, HSE06's diffusivity at 300 °C was about 85 times two measured ones, which traps may lower. Models of films' anneals and transistors' drift that were built on like calculations have missed their tests against measurements.", "cell": {"atoms": "In12 Ga60 O108", "side_Å": 12.97, "film's_density_g/cm³": 5.5}, "site": "cell 1, site 116, an O that was chosen at random, apart from its cell's others", "charges": [{"charge": "+1", "start": {"hydrogen_is": "a hydroxyl", "hydrogen": [{"nearest_O_Å": 0.978, "next_O_Å": 1.9, "between_those_O_Å": 2.75, "nearest_O's_metals": "Ga at 1.87 Å (5 O), In at 2.19 Å (5 O)", "Bader_charge_e": 0.61}]}, "search": "17 relaxations at neighbouring places, 27 NEBs and 32 saddles", "hops": [{"hop": "the proton moves to another O", "saddles_on_the_way": 1, "H_moves_Å": [2.27], "film's_change": {"furthest_move": "Ga by 0.53 Å", "move_over_0.5_Å": "1 Ga and 1 O", "bonds_broken": "1 Ga–O", "bonds_made": "1 Ga–O"}, "saddle": {"its_unstable_mode_moves_most": "H", "hydrogen": [{"nearest_O_Å": 0.984, "next_O_Å": 1.83, "between_those_O_Å": 2.64, "nearest_O's_metals": "Ga at 1.85 Å (4 O), Ga at 1.86 Å (4 O)", "Bader_charge_e": 0.64}], "atoms_within_3.5_Å_of_the_moving_H_xyz": "H 0.00 0.00 0.00; O 0.10 0.94 0.28; O 0.38 -1.00 -1.48; O -0.35 -1.60 1.45; Ga 1.57 0.82 1.43; Ga -1.49 1.88 0.28; Ga -0.46 0.40 -2.43; Ga -0.22 -2.61 -0.06; O 2.31 -0.82 1.23; O -1.73 1.59 -1.56; O 0.78 0.42 3.06; Ga 2.02 -1.89 -1.81; O -3.02 1.12 0.90; Ga 1.32 -1.57 2.76; O -1.97 -2.67 -0.92", "imaginary_wavenumber_cm⁻¹": 304}, "end": {"hydrogen_is": "a hydroxyl", "hydrogen": [{"nearest_O_Å": 1.008, "next_O_Å": 1.56, "between_those_O_Å": 2.5, "nearest_O's_metals": "Ga at 1.91 Å (4 O), Ga at 1.93 Å (4 O)", "Bader_charge_e": 0.64}]}, "end_over_the_start_eV": {"r²SCAN": 0.49, "HSE06": 0.46, "DD-PBE0": 0.47, "HISS": 0.49, "HSE06, relaxed": 0.44}, "barrier_eV": {"r²SCAN": 0.64, "HSE06": 0.66, "DD-PBE0": 0.67, "HISS": 0.72, "HSE06, relaxed": 0.66}, "barrier's_range_across_methods": {"eV": 0.07, "percent_of_their_mean": 11}, "zero-point_change_eV": -0.03, "rates": {"100 °C": {"prefactor_THz": 11.0, "log10_of_the_rate_per_second": {"r²SCAN": 4.4, "HSE06": 4.1, "DD-PBE0": 3.9, "HISS": 3.4, "HSE06, relaxed": 4.2}, "range_in_decades": 1.0, "H's_rate_over_D's": 1.3}, "250 °C": {"prefactor_THz": 9.8, "log10_of_the_rate_per_second": {"r²SCAN": 6.8, "HSE06": 6.6, "DD-PBE0": 6.5, "HISS": 6.1, "HSE06, relaxed": 6.7}, "range_in_decades": 0.7, "H's_rate_over_D's": 1.3}, "400 °C": {"prefactor_THz": 9.3, "log10_of_the_rate_per_second": {"r²SCAN": 8.2, "HSE06": 8.0, "DD-PBE0": 7.9, "HISS": 7.6, "HSE06, relaxed": 8.0}, "range_in_decades": 0.6, "H's_rate_over_D's": 1.3}}}, {"hop": "the proton moves to another O", "saddles_on_the_way": 1, "H_moves_Å": [1.62], "film's_change": {"furthest_move": "O by 0.36 Å", "bonds_made": "1 Ga–O"}, "saddle": {"its_unstable_mode_moves_most": "H", "hydrogen": [{"nearest_O_Å": 1.215, "next_O_Å": 1.28, "between_those_O_Å": 2.39, "nearest_O's_metals": "Ga at 1.86 Å (5 O), In at 2.20 Å (6 O), Ga at 2.31 Å (6 O)", "Bader_charge_e": 0.61}], "atoms_within_3.5_Å_of_the_moving_H_xyz": "H 0.00 0.00 0.00; O 0.76 -0.79 -0.52; O -0.68 0.32 1.03; In -0.18 -1.87 1.14; O 2.09 1.18 0.88; Ga 0.58 1.25 2.24; O 1.42 -1.02 2.29; O -1.78 1.97 -1.12; Ga 0.99 -1.64 -2.16; Ga 2.70 -0.73 0.73; O 1.27 1.75 -2.11; In -2.21 1.91 1.01; Ga 2.61 1.52 -0.90; O -1.33 -2.95 -0.22; Ga -0.23 2.72 -1.76; O -0.34 2.84 1.61; O -3.08 -1.02 -0.89"}, "end": {"hydrogen_is": "a hydroxyl", "hydrogen": [{"nearest_O_Å": 0.978, "next_O_Å": 2.04, "between_those_O_Å": 2.67, "nearest_O's_metals": "Ga at 2.07 Å (5 O), In at 2.24 Å (6 O), In at 2.26 Å (6 O)", "Bader_charge_e": 0.61}]}, "end_over_the_start_eV": {"r²SCAN": 0.26, "HSE06": 0.33, "DD-PBE0": 0.36, "HISS": 0.42, "HSE06, relaxed": 0.33}, "barrier_eV": {"r²SCAN": 0.68, "HSE06": 0.77, "DD-PBE0": 0.82, "HISS": 0.94, "HSE06, relaxed": 0.77}, "barrier's_range_across_methods": {"eV": 0.25, "percent_of_their_mean": 32}, "notes": ["It has no rates, as the start or the saddle has another imaginary mode, or the saddle none."]}, {"hop": "the proton moves to another O", "saddles_on_the_way": 2, "at_the_highest": "H turns on its O", "H_moves_Å": [2.98], "film's_change": {"furthest_move": "O by 0.36 Å", "bonds_made": "1 Ga–O"}, "saddle": {"its_unstable_mode_moves_most": "H", "hydrogen": [{"nearest_O_Å": 0.968, "next_O_Å": 1.94, "between_those_O_Å": 2.71, "nearest_O's_metals": "Ga at 1.87 Å (5 O), In at 2.18 Å (5 O)", "Bader_charge_e": 0.56}], "atoms_within_3.5_Å_of_the_moving_H_xyz": "H 0.00 0.00 0.00; O -0.93 0.16 -0.23; O 0.96 -1.34 1.02; Ga 1.25 0.42 1.63; Ga -0.69 -0.73 -1.86; O 1.92 1.02 -0.14; In -1.91 -0.43 1.63; O 0.31 2.14 1.49; O 1.34 -1.36 -1.88; Ga 0.95 2.58 -0.20; O -0.21 0.10 2.96; O -0.68 -2.62 -1.29; Ga 2.21 -2.06 -0.22; O 0.07 0.64 -3.01; O -0.31 2.83 -1.49; O -2.90 -1.84 0.48", "imaginary_wavenumber_cm⁻¹": 488}, "end": {"hydrogen_is": "a hydroxyl", "hydrogen": [{"nearest_O_Å": 0.985, "next_O_Å": 1.72, "between_those_O_Å": 2.47, "nearest_O's_metals": "Ga at 1.95 Å (5 O), Ga at 2.01 Å (5 O), Ga at 2.02 Å (6 O)", "Bader_charge_e": 0.62}]}, "end_over_the_start_eV": {"r²SCAN": 0.59, "HSE06": 0.57, "DD-PBE0": 0.58, "HISS": 0.6, "HSE06, relaxed": 0.58}, "barrier_eV": {"r²SCAN": 0.79, "HSE06": 0.79, "DD-PBE0": 0.79, "HISS": 0.81, "HSE06, relaxed": 0.79}, "barrier's_range_across_methods": {"eV": 0.02, "percent_of_their_mean": 3}, "zero-point_change_eV": -0.01, "rates": {"100 °C": {"prefactor_THz": 19.0, "log10_of_the_rate_per_second": {"r²SCAN": 2.6, "HSE06": 2.6, "DD-PBE0": 2.6, "HISS": 2.3, "HSE06, relaxed": 2.6}, "range_in_decades": 0.3, "H's_rate_over_D's": 1.4}, "250 °C": {"prefactor_THz": 20.0, "log10_of_the_rate_per_second": {"r²SCAN": 5.7, "HSE06": 5.7, "DD-PBE0": 5.7, "HISS": 5.5, "HSE06, relaxed": 5.7}, "range_in_decades": 0.2, "H's_rate_over_D's": 1.3}, "400 °C": {"prefactor_THz": 20.0, "log10_of_the_rate_per_second": {"r²SCAN": 7.4, "HSE06": 7.4, "DD-PBE0": 7.4, "HISS": 7.2, "HSE06, relaxed": 7.4}, "range_in_decades": 0.2, "H's_rate_over_D's": 1.3}}}]}, {"charge": "−1", "start": {"hydrogen_is": "H on metal", "hydrogen": [{"nearest_O_Å": 2.305, "its_metals": "Ga at 1.69 Å (4 O), Ga at 1.83 Å (4 O)", "Bader_charge_e": -0.51}]}, "search": "22 relaxations at neighbouring places, 11 NEBs and 16 saddles", "ionising": "It can give electrons to the conduction band, as it becomes a hydroxyl. In r²SCAN the lowest such way found has its top 1.39 eV over the start. That is only an upper bound, and has no rate, since the band lies well over its true edge at this k-point.", "hops": [{"hop": "H moves among the metals", "saddles_on_the_way": 1, "H_moves_Å": [4.14], "film's_change": {"furthest_move": "Ga by 0.47 Å", "bonds_broken": "1 In–O and 1 Ga–O"}, "saddle": {"its_unstable_mode_moves_most": "H", "hydrogen": [{"nearest_O_Å": 2.286, "its_metals": "Ga at 1.56 Å (4 O)", "Bader_charge_e": -0.41}], "atoms_within_3.5_Å_of_the_moving_H_xyz": "H 0.00 0.00 0.00; Ga -1.08 0.17 1.11; O 0.55 0.24 2.21; O -2.18 0.25 -0.70; O 0.09 0.52 -2.25; O 2.05 -1.17 -0.43; Ga 1.82 0.26 -1.59; Ga 2.11 0.00 1.22; O 2.19 1.35 -0.16; Ga -1.88 -1.43 -1.33; Ga 0.97 -2.67 -0.46; Ga -1.50 1.57 -1.90; O -0.36 -2.40 -1.68; O -1.90 -1.27 1.94; O 0.44 -3.01 1.31; O -2.06 1.50 2.13", "imaginary_wavenumber_cm⁻¹": 222}, "end": {"hydrogen_is": "H on metal", "hydrogen": [{"nearest_O_Å": 2.503, "its_metals": "Ga at 1.61 Å (5 O)", "Bader_charge_e": -0.46}]}, "end_over_the_start_eV": {"r²SCAN": -0.48, "HSE06": -0.5, "DD-PBE0": -0.53, "HISS": -0.63, "HSE06, relaxed": -0.5}, "barrier_eV": {"r²SCAN": 0.68, "HSE06": 0.67, "DD-PBE0": 0.68, "HISS": 0.69, "HSE06, relaxed": 0.67}, "barrier's_range_across_methods": {"eV": 0.03, "percent_of_their_mean": 4}, "zero-point_change_eV": -0.01, "rates": {"100 °C": {"prefactor_THz": 5.1, "log10_of_the_rate_per_second": {"r²SCAN": 3.5, "HSE06": 3.7, "DD-PBE0": 3.5, "HISS": 3.3, "HSE06, relaxed": 3.7}, "range_in_decades": 0.3, "H's_rate_over_D's": 1.2}, "250 °C": {"prefactor_THz": 5.0, "log10_of_the_rate_per_second": {"r²SCAN": 6.1, "HSE06": 6.3, "DD-PBE0": 6.1, "HISS": 6.0, "HSE06, relaxed": 6.3}, "range_in_decades": 0.2, "H's_rate_over_D's": 1.2}, "400 °C": {"prefactor_THz": 5.1, "log10_of_the_rate_per_second": {"r²SCAN": 7.6, "HSE06": 7.7, "DD-PBE0": 7.6, "HISS": 7.5, "HSE06, relaxed": 7.7}, "range_in_decades": 0.2, "H's_rate_over_D's": 1.2}}}, {"hop": "H moves among the metals", "saddles_on_the_way": 1, "H_moves_Å": [3.76], "film's_change": {"furthest_move": "O by 0.40 Å", "bonds_broken": "1 In–O and 1 Ga–O"}, "saddle": {"its_unstable_mode_moves_most": "H", "hydrogen": [{"nearest_O_Å": 2.361, "its_metals": "Ga at 1.75 Å (4 O)", "Bader_charge_e": -0.49}], "atoms_within_3.5_Å_of_the_moving_H_xyz": "H 0.00 0.00 0.00; Ga 0.09 1.70 0.43; Ga 1.10 0.58 -1.84; O -0.44 1.85 -1.40; O 1.88 1.46 -0.10; O -1.62 1.51 1.16; O 1.23 -1.47 1.66; Ga 1.25 -2.23 0.01; O -0.52 -2.45 -0.79; O 2.00 -1.07 -1.35; O -2.45 -0.36 -1.42; Ga -2.55 1.27 -0.46; Ga -2.22 -1.88 -0.40; Ga 2.96 0.95 1.26; O 0.16 -0.23 -3.35; O -2.76 -1.62 1.33", "imaginary_wavenumber_cm⁻¹": 190}, "end": {"hydrogen_is": "H on metal", "hydrogen": [{"nearest_O_Å": 2.351, "its_metals": "Ga at 1.58 Å (4 O)", "Bader_charge_e": -0.44}]}, "end_over_the_start_eV": {"r²SCAN": 0.71, "HSE06": 0.66, "DD-PBE0": 0.64, "HISS": 0.56, "HSE06, relaxed": 0.66}, "barrier_eV": {"r²SCAN": 1.26, "HSE06": 1.28, "DD-PBE0": 1.29, "HISS": 1.32, "HSE06, relaxed": 1.28}, "barrier's_range_across_methods": {"eV": 0.06, "percent_of_their_mean": 5}, "zero-point_change_eV": -0.05, "rates": {"100 °C": {"prefactor_THz": 58.0, "log10_of_the_rate_per_second": {"r²SCAN": -3.3, "HSE06": -3.5, "DD-PBE0": -3.7, "HISS": -4.0, "HSE06, relaxed": -3.5}, "range_in_decades": 0.8, "H's_rate_over_D's": 1.5}, "250 °C": {"prefactor_THz": 44.0, "log10_of_the_rate_per_second": {"r²SCAN": 1.5, "HSE06": 1.3, "DD-PBE0": 1.2, "HISS": 0.9, "HSE06, relaxed": 1.3}, "range_in_decades": 0.6, "H's_rate_over_D's": 1.3}, "400 °C": {"prefactor_THz": 38.0, "log10_of_the_rate_per_second": {"r²SCAN": 4.1, "HSE06": 4.0, "DD-PBE0": 3.9, "HISS": 3.7, "HSE06, relaxed": 4.0}, "range_in_decades": 0.4, "H's_rate_over_D's": 1.2}}}]}], "note_on_the_runs": "A run of rough relaxations has up to four, with the time of all and the steps of the longest.", "run_times": ["rough r²SCAN relaxations of a search, in our DFT code, 11 runs (181 atoms): 142 to 2,164 s each on 4 vCPUs (AMD EPYC, Intel Xeon).", "rough r²SCAN bands, with their saddles and descents, in our DFT code, 38 runs (181 atoms): 325 to 9,978 s each on 4 vCPUs (AMD EPYC, Intel Xeon).", "r²SCAN saddle search and single point, in our DFT code, 6 runs (181 atoms): 305 to 711 s each on 8 vCPUs (Intel Xeon).", "single points in HSE06, DD-PBE0, HISS, with the search for lower states, in our DFT code, 10 runs (181 atoms): 43 to 90 s each on one H100.", "HSE06 saddle search and single point, in our DFT code, 5 runs (181 atoms): 28 to 36 s each on one H100.", "r²SCAN relaxation and single point, in our DFT code, 5 runs (181 atoms): 385 to 606 s each on 8 vCPUs (Intel Xeon).", "HSE06 relaxation and single point, in our DFT code, 5 runs (181 atoms): 25 to 39 s each on one H100.", "the whole cell's rough r²SCAN force constants, by finite differences, in our DFT code, 7 runs (181 atoms): 196 to 244 s each on one H100."]}